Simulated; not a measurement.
{"formula": "Rb2NpI2Cl4", "space_group": "C2/m", "property": "effective masses", "method": {"name": "r²SCAN+rVV10 without spin–orbit coupling or phonons, as the bare bands' conductivity masses, averaged over each edge's carriers at 300 K", "program": "The DFT code and BoltzTraP2 26.3.1"}, "notes": ["A carrier's mass is the harmonic mean over directions.", "The distance to the next band is the least at one k-point, among the states within 0.1 eV of the edge.", "The moments are held in their order, which a real crystal may have lost at 300 K. Another order, even of nearly the same energy, can halve or double a heavy mass.", "Values are capped at 50 mₑ. A heavier mass is only rough, and the interpolation's noise can make it far too light.", "In reality an actinide's 5f bands are much changed by spin–orbit coupling and by correlation, which are left out, so the figures for any edge that is made of them are only a rough guide.", "The remaining notes are on the crystal's structure and ground state.", "A partly filled 5f shell has several states in r²SCAN, and a calculation can end in one that is up to 0.1 eV per atom above the lowest, with another gap and another ranking of the magnetic orders. An order of the 5f electrons can distort a crystal far more here than it really does: in our tests it strained a cubic one by 3.5%.", "The ground state's moments on neptunium are the spins alone, without the orbital moments that spin–orbit coupling brings. The real moments on neptunium, and their order, may be quite different, or they may vanish.", "r²SCAN puts the filled 5f levels of neptunium too high and the empty ones too low, so the real gap may be much wider than r²SCAN's, as it was by 1.5 to 2 eV in our tests of three dioxides.", "r²SCAN+rVV10 can choose the wrong magnetic order, or give one to a crystal that really has none."], "caution": "Some of these results are doubtful; see the notes after them.", "values": {"electron_mass_mₑ": "over 50", "electron_masses_by_direction_mₑ": {"along b": 45, "at 22° from the normal to the ab plane": "over 50", "at 2° from [10−1]": "over 50"}, "electron_density_of_states_mass_mₑ": 21, "effective_density_of_conduction_states_at_300_K_per_cm3": 2.4e+21, "distance_to_the_next_conduction_band_of_its_spin_eV": 0.0, "hole_mass_mₑ": 3.5, "hole_masses_by_direction_mₑ": {"at 21° from the normal to the ab plane": 1.5, "along b": 5.7, "along [10−1]": "over 50"}, "hole_density_of_states_mass_mₑ": 4.1, "effective_density_of_valence_states_at_300_K_per_cm3": 2.1e+20, "distance_to_the_next_valence_band_of_its_spin_eV": 0.12}, "structure": {"cell": {"a": 13.456, "b": 7.463, "c": 7.678, "beta": 123.66}, "sites": [["Rb", "4i", 0.2452, 0, 0.6957], ["Np", "2a", 0, 0, 0], ["I", "4i", 0.265, 0, 0.1926], ["Cl", "8j", 0.0366, 0.2421, 0.2731]], "relaxed_in": "r²SCAN+rVV10", "starting_structure": "a calculated one from the Alexandria database"}, "ground_state": {"method": "r²SCAN+rVV10", "program": "dft", "energy_above_hull_meV_per_atom": 39, "magnetic_order": "antiferromagnetic", "kind_of_order_is_decided_in_this_method": false}, "notes_on_the_results": {"notes": ["Electrons: 44.6 mₑ along b, 51 at 22° from the normal to the ab plane and 1500 at 2° from [10−1], with a harmonic mean of 70. Their density-of-states mass, with all bands and valleys, is 21.0 mₑ. At the edge's own wavevector, the next band of its spin lies 0.03 eV higher. Among the states within 0.1 eV of the edge, that vertical distance falls to zero.", "Holes: 1.47 mₑ at 21° from the normal to the ab plane, 5.72 along b and 810 along [10−1], with a harmonic mean of 3.51. Their density-of-states mass, with all bands and valleys, is 4.11 mₑ. At the edge's own wavevector, the next band of its spin lies 0.21 eV lower. Among the states within 0.1 eV of the edge, that vertical distance falls to about 0.12 eV.", "The gap of these bands, 1.43 eV, is well under HSE06's, 2.93, so their edges may be other states than the real ones, or have other shapes.", "The magnetic cell is twice as large as the crystal's primitive cell. That folds the bands, so the next band can be the same one, brought from another wavevector.", "The remaining notes are on the crystal's structure and ground state.", "The crystal's relaxation began in space group I4/mmm with 9 atoms in the primitive cell, and didn't keep that symmetry.", "The magnetic order is undecided, since the lowest states are too close to rank with confidence.", "The gap depends on the order: in r²SCAN+rVV10 and on the same k-points, another state, with a net moment of 3.0 μB per formula unit, has a gap that is 0.11 eV narrower."], "on_the_method": {"known_error": "We have no test on magnets or on bands as narrow as its electrons' and holes', whose masses depend strongly on the functional, and whose real carriers often hop as small polarons."}}, "run_times": {"this_property": ["r²SCAN+rVV10 single point with band energies, 5 runs (18 atoms, 64 k-points, spin-polarised): from 2.0 min (bands at 32 k-points) to 6.8 min (bands at 320 k-points) on 16 vCPUs (Intel Xeon), summing to 20 min.", "BoltzTraP2, band interpolation and Boltzmann transport (18 atoms, 14 bands, 291 irreducible k-points): 5 s on 4 vCPUs (AMD EPYC).", "Together these used 5.2 vCPU-hours."]}}